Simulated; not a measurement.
{"formula": "Zr2Ir2BiSb", "space_group": "Pm", "property": "band gap under pressure", "method": {"name": "r²SCAN, from cells of slightly less and more volume with the shape and atoms relaxed, at 0 K", "program": "dft", "known_error": "In our tests of r²SCAN on nine mostly stiff crystals without moments, the gap's dE/d ln V was on average 1.0 eV from the measured one and its dE/dP 7 meV per GPa, though a soft crystal's error per GPa can be many times that."}, "notes": ["The slopes leave out spin–orbit coupling, which can change them.", "The remaining notes are on the crystal's structure and ground state.", "With spin–orbit coupling a gap in r²SCAN is usually too narrow, so it needn't be nearer the real one than the gap without."], "caution": "The crystal's structure or ground state is in some doubt; see the notes after the results.", "structure": {"cell": {"a": 11.061, "b": 4.513, "c": 11.07, "beta": 109.48}, "sites": [["Zr", "1a", 0, 0, 0], ["Zr", "1a", 0.2472, 0, 0.7512], ["Zr", "1a", 0.497, 0, 0.5024], ["Zr", "1a", 0.7495, 0, 0.2562], ["Zr", "1b", 0.1233, 0.5, 0.3802], ["Zr", "1b", 0.3745, 0.5, 0.1274], ["Zr", "1b", 0.6215, 0.5, 0.8755], ["Zr", "1b", 0.8744, 0.5, 0.6274], ["Ir", "1a", 0.0022, 0, 0.7517], ["Ir", "1a", 0.2463, 0, 0.5057], ["Ir", "1a", 0.5036, 0, 0.2573], ["Ir", "1a", 0.7481, 0, 0.0019], ["Ir", "1b", 0.1249, 0.5, 0.1222], ["Ir", "1b", 0.3694, 0.5, 0.8732], ["Ir", "1b", 0.6179, 0.5, 0.623], ["Ir", "1b", 0.8745, 0.5, 0.3838], ["Bi", "1a", 0.2486, 0, 0.2531], ["Bi", "1a", 0.4981, 0, 0.0027], ["Bi", "1a", 0.7482, 0, 0.7512], ["Bi", "1b", 0.8744, 0.5, 0.1286], ["Sb", "1a", 0.9984, 0, 0.5034], ["Sb", "1b", 0.1238, 0.5, 0.8761], ["Sb", "1b", 0.3721, 0.5, 0.627], ["Sb", "1b", 0.6237, 0.5, 0.3787]], "relaxed_in": "r²SCAN", "starting_structure": "a calculated one from the Open Quantum Materials Database"}, "values": {"gap_slope_with_pressure_meV_per_GPa": 54.8, "gap_slope_with_log_volume_eV": -8.42, "least_direct_gap_slope_with_log_volume_eV": -8.42, "hydrostatic_bulk_modulus_GPa": 154}, "ground_state": {"method": "r²SCAN", "program": "dft", "energy_above_hull_meV_per_atom": 1, "band_gap_eV": 1.22, "band_gap_with_spin_orbit_eV": 1.07, "magnetic_order": "none"}, "notes_on_the_results": {"notes": ["With 2% less and more volume (steps of 0.02 in ln V), and the shape and atoms relaxed, the pressure changes by +3.21 and −2.93 GPa, which is a bulk modulus of 154 GPa. Each 1% of volume changes a by 0.34%, b by 0.33% and c by 0.34%, and the angles too.", "The r²SCAN gap changes by +171 meV when squeezed and by −166 meV when stretched, so dE/d ln V is −8.42 eV and dE/dP is 54.8 meV per GPa.", "The gap stays direct, so the least direct gap has nearly the same slope.", "The remaining notes are on the crystal's structure and ground state.", "The ground state's band edges weren't searched for again with spin–orbit coupling, so its gap with that may be too wide.", "Spin–orbit coupling narrows the gap in r²SCAN little, if at all. In our tests on such compounds of Pb, Bi or Po, that gap was typically 20 to 30% narrower than HSE06's, which may itself be too wide."]}, "run_times": {"this_property": ["r²SCAN relaxation in a fixed cell, 7 runs (24 atoms, 72 k-points): from 53 s (1 step) to 2.4 min (4 steps) on 16 vCPUs, summing to 11 min.", "r²SCAN single point with band energies, 3 runs (24 atoms, bands at 36 k-points): from 36 s (24 k-points) to 40 s (16 k-points) on 16 vCPUs (Intel Xeon), summing to 1.9 min.", "Together these used 3.5 vCPU-hours."]}}